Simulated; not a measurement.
{"material": "amorphous SiO₂/largely crystalline HfO₂ with an oxide layer of 50% Ga and 50% Sn, at 3.6×10¹⁴ cations/cm²", "family": "thinner and thicker dipole layers between amorphous silica and largely crystalline hafnia", "design": {"dopant": "Sn", "codopant": "Ga", "share": 50, "cations": 4}, "added_cations_1e14_per_cm2": {"Ga": 1.81, "Sn": 1.81}, "method": "Learned potentials made this structure. NEP89 quenched the two films, and PET-MAD relaxed them, and then, with every mass set to 25 u, melted the middle of the stack at 5000 K, held it at 3200 K for 4.5 ps, cooled it to 1400 K in 9 ps and then to 100 K, and relaxed it. r²SCAN at 500 eV (PAW, Γ point, dipole correction) then relaxed it for up to 12 steps, towards 0.12 eV/Å. Atoms tagged 0 stayed where the potentials put them, and those tagged 2 moved as one body. The undoped stacks' and crystalline oxides' values were calculated beforehand in the DFT code, with the same PAW files. A threshold shift is the vacuum step of a blank, which is the same stack with a layer of HfO₂, less this stack's. The blank's layer has as many cations as this one. What HSE06 adds to the blank is taken from a blank with eight. No cell was tested for whether bonds still join the silica to the hafnia.", "check_against_measurements": "At this dose the method failed its check. With La, Al and Y, mean shifts from the blank were 0.165 V off, where predicting no shift gives 0.166, though the three came out in the measured order. From the stack with no layer, which wasn't the check's zero, they were 0.05 V off. The measured values were interpolated or scaled from other doses, and the other elements and quantities are unchecked at this one. No measured shift was compared for Ga. No measured shift was compared for Sn.", "limits": "There is no silicon channel, gate metal or fixed charge, and the layer was put at the interface by hand. The potentials have no explicit long-range electrostatics. PET-MAD's energies favour large dipoles more than r²SCAN's do, so it probably exaggerates differences between layers. The slab's free faces can set its gap. The melt's height is fixed by an assumed volume for each oxide, which the added thickness mostly repeats.", "note": "This is one small glass. Its step scatters from glass to glass by 0.6 to 1.2 V, depending on the layer, so only the mean of many is a prediction. A state's shares are as the DFT code divides it among the atoms, and another division would give other shares.", "zero_of_the_shifts": "The blank only adds HfO₂ to HfO₂, which should shift nothing, yet its vacuum step lies 0.21 ± 0.05 V from that of the stack with no layer, for an unknown cause. So the zero of these shifts is unsure by about that much, and those from the blank were mostly more negative than the measured ones.", "threshold_shift_of_all_cells_V": {"mean": 0.028, "standard_error": 0.079, "cells": 119, "mean_from_the_stack_with_no_layer": 0.277}, "r2SCAN": {"vacuum_step_hafnia_less_silica_eV": -2.14, "slab_gap_eV": 3.627, "highest_filled_state_shares": {"Si": 0.03, "O": 0.97, "Hf": 0.0, "Sn": 0.0, "Ga": 0.0}, "lowest_empty_state_shares": {"Si": 0.05, "O": 0.52, "Hf": 0.09, "Sn": 0.33, "Ga": 0.01}, "threshold_shift_V": 0.805, "largest_force_left_eV_per_angstrom": 0.107, "dopants": {"Ga": {"effective_coordination_number": 3.82, "oxygen_bond_angstrom": 1.843, "share_of_its_oxygens_on_Si": 0.88, "share_of_its_oxygens_on_Hf": 0.38}, "Sn": {"effective_coordination_number": 5.02, "oxygen_bond_angstrom": 2.021, "share_of_its_oxygens_on_Si": 0.5, "share_of_its_oxygens_on_Hf": 0.6}}, "Si_O_Si_bridges": 38, "oxygens_on_one_Si": 20, "O_O_bonds": 0}, "structure_from_the_learned_potentials": {"cell_angstrom": [10.5, 10.5, 28.0], "elements": "Si O O Si Si O O O O Si O O O Si O Si O Si O O O O Si O Si Si Si Si O O Si O O O Si Si Si Si O O O O Si O O O Si O O O O O O O O Si O O O O O O O O O Si O Si O Si O Si O O O Hf O O Hf O Hf Hf Hf O O Hf Hf O Hf O O O Hf O Hf O O O O O Hf Hf O O Hf O Hf O O O O O O Hf Hf O O Hf O O O O O Hf O Hf O O O Hf O Hf O O O Hf Hf O O Hf O O O O O O O O Sn O O Ga Ga Sn O", "tags": "01111010111010101101110001110011001101001000010100111111110111100010000121221121212121122221121111212221221111211112212212112222221221121211212111111111111", "positions_angstrom": [[6.169, 8.598, 8.586], [0.091, 0.485, 11.872], [9.932, 3.123, 9.912], [9.448, 10.228, 11.028], [4.221, 0.972, 15.447], [3.147, 6.063, 6.826], [10.026, 3.653, 14.84], [7.966, 6.501, 6.083], [5.424, 7.906, 9.863], [7.141, 10.45, 13.08], [5.79, 0.563, 15.883], [3.481, 0.656, 8.246], [6.194, 5.761, 11.334], [1.668, 5.991, 7.517], [5.624, 10.447, 12.537], [1.436, 3.488, 6.217], [4.724, 5.08, 14.548], [1.308, 0.506, 12.941], [7.749, 8.847, 8.777], [9.186, 8.402, 15.457], [4.834, 1.265, 10.286], [1.768, 7.496, 11.526], [9.06, 3.06, 6.563], [9.16, 4.525, 7.207], [2.323, 1.757, 8.434], [10.21, 4.161, 11.109], [7.738, 6.01, 11.823], [2.066, 6.266, 10.528], [2.502, 4.258, 5.204], [5.231, 5.897, 5.426], [8.827, 7.884, 9.526], [8.763, 4.783, 11.52], [0.892, 1.212, 8.955], [1.892, 6.64, 8.996], [4.983, 6.802, 10.993], [0.054, 2.218, 15.405], [6.396, 6.218, 6.57], [4.17, 6.457, 15.161], [6.425, 4.864, 7.508], [9.197, 1.808, 7.596], [6.918, 9.173, 14.145], [5.918, 7.503, 7.426], [6.14, 3.351, 6.93], [2.119, 2.193, 6.881], [5.834, 2.175, 8.0], [2.772, 2.642, 9.748], [3.899, 4.96, 5.854], [3.836, 6.058, 16.744], [10.445, 3.09, 5.623], [4.702, 3.563, 6.181], [4.595, 7.675, 12.29], [6.957, 3.007, 16.781], [0.87, 5.199, 10.691], [0.214, 6.038, 13.723], [3.654, 5.905, 10.659], [3.564, 2.012, 11.075], [3.936, 3.243, 12.04], [8.901, 0.752, 9.912], [7.493, 2.953, 6.048], [2.608, 0.999, 12.051], [8.241, 7.189, 10.844], [9.931, 8.902, 10.19], [2.961, 7.308, 14.509], [9.209, 6.753, 8.414], [0.376, 6.528, 6.596], [5.028, 0.92, 8.665], [8.225, 9.911, 12.019], [9.854, 1.72, 9.079], [5.696, 10.062, 8.165], [9.309, 6.097, 6.966], [1.32, 4.409, 7.577], [0.572, 4.446, 13.866], [7.41, 10.081, 20.978], [0.523, 5.724, 17.033], [2.156, 2.346, 22.744], [5.661, 3.717, 21.268], [0.665, 8.509, 17.153], [2.08, 4.318, 14.511], [3.912, 6.301, 22.371], [2.24, 0.896, 19.091], [2.16, 3.716, 21.271], [4.866, 9.01, 13.661], [9.16, 8.967, 21.271], [5.484, 0.994, 18.813], [5.663, 5.155, 22.794], [7.321, 2.171, 18.671], [0.35, 7.041, 18.57], [7.409, 7.555, 20.787], [0.412, 6.302, 22.371], [0.407, 7.554, 20.786], [9.16, 7.597, 22.744], [5.706, 8.633, 19.212], [2.094, 9.887, 17.677], [5.662, 10.406, 22.794], [2.108, 4.687, 17.263], [0.4, 3.6, 12.479], [2.042, 3.483, 19.032], [9.168, 2.93, 19.026], [2.157, 7.596, 22.746], [7.728, 0.431, 17.746], [2.159, 8.966, 21.272], [7.412, 6.302, 22.37], [3.905, 7.554, 20.788], [0.208, 0.354, 17.79], [0.41, 1.053, 22.369], [0.41, 10.08, 20.98], [0.494, 2.095, 18.685], [5.609, 6.123, 18.725], [2.216, 8.641, 19.212], [2.284, 6.102, 18.793], [0.406, 2.304, 20.784], [7.748, 6.426, 13.387], [0.993, 1.445, 14.288], [7.542, 7.378, 15.113], [7.479, 7.131, 18.64], [9.16, 10.405, 22.794], [3.904, 2.304, 20.785], [5.707, 4.658, 17.281], [0.412, 4.831, 20.981], [2.161, 10.404, 22.795], [3.961, 3.564, 17.289], [5.658, 2.347, 22.74], [5.378, 7.553, 15.134], [3.922, 7.333, 18.687], [2.163, 5.154, 22.796], [3.911, 1.053, 22.369], [9.157, 2.347, 22.74], [3.91, 4.83, 20.981], [5.658, 7.596, 22.742], [9.16, 3.718, 21.268], [1.292, 9.499, 13.588], [7.411, 1.053, 22.367], [3.91, 10.08, 20.981], [3.405, 0.929, 16.881], [9.276, 1.286, 15.843], [5.66, 8.968, 21.27], [5.81, 9.886, 17.619], [7.406, 2.306, 20.784], [5.838, 3.57, 19.083], [9.26, 9.568, 17.072], [9.161, 5.156, 22.794], [9.144, 8.64, 18.93], [7.411, 4.833, 20.978], [7.253, 8.533, 17.085], [3.618, 10.231, 14.629], [7.152, 5.984, 16.65], [9.094, 6.095, 18.894], [0.933, 2.748, 16.751], [3.807, 2.111, 18.675], [3.96, 8.884, 17.342], [7.526, 1.348, 13.779], [3.726, 3.716, 13.76], [7.415, 1.675, 15.545], [1.353, 7.588, 13.41], [4.344, 2.365, 14.758]]}, "structure_after_r2SCAN": {"cell_angstrom": [10.5, 10.5, 28.0], "elements": "Si O O Si Si O O O O Si O O O Si O Si O Si O O O O Si O Si Si Si Si O O Si O O O Si Si Si Si O O O O Si O O O Si O O O O O O O O Si O O O O O O O O O Si O Si O Si O Si O O O Hf O O Hf O Hf Hf Hf O O Hf Hf O Hf O O O Hf O Hf O O O O O Hf Hf O O Hf O Hf O O O O O O Hf Hf O O Hf O O O O O Hf O Hf O O O Hf O Hf O O O Hf Hf O O Hf O O O O O O O O Sn O O Ga Ga Sn O", "tags": "01111010111010101101110001110011001101001000010100111111110111100010000121221121212121122221121111212221221111211112212212112222221221121211212111111111111", "positions_angstrom": [[6.169, 8.598, 8.586], [0.477, 0.308, 11.71], [9.966, 3.106, 9.889], [9.764, 10.116, 10.928], [4.614, 0.692, 15.294], [3.147, 6.063, 6.826], [10.286, 3.351, 14.844], [7.966, 6.501, 6.083], [5.465, 7.891, 9.87], [7.56, 10.173, 12.989], [6.173, 0.303, 15.782], [3.481, 0.656, 8.246], [6.37, 5.627, 11.076], [1.668, 5.991, 7.517], [6.097, 10.07, 12.315], [1.436, 3.488, 6.217], [5.005, 4.853, 14.338], [1.62, 0.29, 12.845], [7.749, 8.847, 8.777], [9.662, 8.043, 15.216], [4.937, 1.226, 10.274], [1.91, 7.28, 11.616], [9.06, 3.06, 6.563], [9.16, 4.525, 7.207], [2.323, 1.757, 8.434], [10.384, 4.077, 11.093], [7.87, 5.927, 11.649], [2.197, 6.163, 10.486], [2.502, 4.258, 5.204], [5.231, 5.897, 5.426], [8.873, 7.906, 9.472], [8.974, 4.777, 11.45], [0.892, 1.212, 8.955], [1.892, 6.64, 8.996], [5.113, 6.648, 10.87], [0.388, 1.915, 15.31], [6.396, 6.218, 6.57], [4.513, 6.208, 15.03], [6.425, 4.864, 7.508], [9.197, 1.808, 7.596], [7.313, 8.966, 14.125], [5.918, 7.503, 7.426], [6.14, 3.351, 6.93], [2.119, 2.193, 6.881], [5.834, 2.175, 8.0], [2.818, 2.598, 9.755], [3.899, 4.96, 5.854], [4.321, 5.696, 16.612], [10.445, 3.09, 5.623], [4.702, 3.563, 6.181], [4.768, 7.357, 12.278], [7.434, 2.661, 16.653], [1.109, 5.001, 10.647], [0.454, 5.794, 13.802], [3.786, 5.801, 10.473], [3.673, 1.956, 11.028], [4.024, 3.206, 11.962], [9.02, 0.702, 9.993], [7.493, 2.953, 6.048], [2.913, 0.84, 12.014], [8.347, 7.218, 10.822], [10.107, 8.848, 9.967], [3.196, 7.022, 14.565], [9.209, 6.753, 8.414], [0.376, 6.528, 6.596], [5.028, 0.92, 8.665], [8.74, 9.632, 12.063], [9.854, 1.72, 9.079], [5.696, 10.062, 8.165], [9.309, 6.097, 6.966], [1.32, 4.409, 7.577], [0.802, 4.208, 13.889], [7.892, 9.578, 20.803], [0.956, 5.313, 16.868], [2.638, 1.842, 22.569], [6.142, 3.214, 21.094], [1.125, 8.091, 16.963], [2.327, 4.03, 14.55], [4.394, 5.797, 22.196], [2.712, 0.429, 18.939], [2.642, 3.212, 21.096], [5.281, 8.74, 13.51], [9.641, 8.464, 21.096], [5.921, 0.571, 18.626], [6.145, 4.652, 22.62], [7.789, 1.75, 18.503], [0.823, 6.612, 18.391], [7.891, 7.052, 20.612], [0.894, 5.799, 22.196], [0.889, 7.051, 20.612], [9.642, 7.094, 22.569], [6.198, 8.198, 19.018], [2.559, 9.46, 17.505], [6.144, 9.902, 22.619], [2.535, 4.264, 17.026], [0.543, 3.46, 12.462], [2.522, 3.014, 18.857], [9.643, 2.481, 18.884], [2.639, 7.092, 22.571], [8.187, 0.002, 17.625], [2.641, 8.463, 21.098], [7.894, 5.799, 22.196], [4.387, 7.051, 20.613], [0.678, -0.055, 17.578], [0.892, 0.55, 22.194], [0.892, 9.577, 20.806], [0.966, 1.647, 18.526], [6.076, 5.682, 18.604], [2.666, 8.171, 19.025], [2.75, 5.647, 18.601], [0.888, 1.8, 20.61], [7.834, 6.246, 13.23], [1.331, 1.255, 14.16], [7.921, 7.092, 14.976], [7.946, 6.706, 18.454], [9.642, 9.902, 22.62], [4.386, 1.8, 20.61], [6.15, 4.276, 17.137], [0.894, 4.328, 20.807], [2.643, 9.901, 22.62], [4.42, 3.182, 17.128], [6.139, 1.844, 22.565], [5.733, 7.292, 15.003], [4.374, 6.893, 18.506], [2.645, 4.651, 22.621], [4.392, 0.55, 22.194], [9.639, 1.844, 22.565], [4.392, 4.327, 20.806], [6.14, 7.093, 22.568], [9.642, 3.214, 21.094], [1.589, 9.317, 13.556], [7.893, 0.55, 22.192], [4.391, 9.576, 20.806], [3.769, 0.591, 16.703], [9.655, 0.913, 15.71], [6.142, 8.464, 21.095], [6.283, 9.476, 17.44], [7.888, 1.803, 20.609], [6.284, 3.115, 18.93], [9.737, 9.161, 16.886], [9.643, 4.652, 22.62], [9.627, 8.201, 18.749], [7.893, 4.329, 20.804], [7.751, 8.147, 16.908], [4.046, 9.948, 14.455], [7.557, 5.634, 16.475], [9.553, 5.667, 18.708], [1.32, 2.385, 16.625], [4.254, 1.694, 18.493], [4.425, 8.508, 17.197], [7.853, 1.122, 13.627], [3.966, 3.477, 13.71], [7.817, 1.358, 15.391], [1.551, 7.388, 13.52], [4.688, 2.088, 14.593]]}, "run_times": ["melt and quench of 2 cells with the learned potential PET-MAD, 64 runs (155 atoms): 1,915 to 4,981 s each on 4 vCPUs (AMD EPYC, Intel Xeon).", "r²SCAN relaxation, 128 runs (155 atoms): 108 to 999 s each on 16 vCPUs (AMD EPYC, Intel Xeon).", "HSE06 single point, 4 runs (155 atoms): 549 to 798 s each on 16 vCPUs (AMD EPYC, Intel Xeon)."]}